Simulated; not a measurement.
{"formula": "BiI3", "space_group": "R-3", "property": "Seebeck coefficient against doping and temperature", "of": {"carriers": "electrons"}, "method": {"name": "Boltzmann equation at a constant relaxation time, on HSE06's bands with spin–orbit coupling, as our own script fitted them to its levels and r²SCAN's", "program": "The DFT code and BoltzTraP2 26.3.1", "known_error": "In our only tests with gaps over 1 eV in r²SCAN, on three oxides and TiCoSb, whose gaps reach 2.2 eV, it fell short of all 14 measured coefficients, typically by a third."}, "notes": ["BoltzTraP2 interpolated the bands from 115 k-points that symmetry leaves distinct, and misses further points near the edges by about 1 meV.", "Each mass is that of one parabolic band with as many electrons and the same conductivity or Seebeck coefficient.", "The values without an axis are for grains of all orientations side by side.", "While one sign of carrier conducts, the coefficient depends on how the relaxation time changes with energy, and not on its length. The second set of values has scattering in proportion to the density of states, which in doped crystals missed measurements by more, nearly always falling short, and sometimes had the wrong sign.", "The highest power factor is sought among the dopings of 10¹⁷ to 10²¹ per cm³ that give the coefficient the carriers' own sign, and leave the Fermi level within 0.5 eV of the gap.", "Doping only moves the Fermi level in the static crystal's bands, which is crude at 10²¹ per cm³. Phonon drag and polarons are left out, and whether the crystal can be so doped or so heated isn't calculated.", "The remaining notes are on the crystal's structure and ground state.", "Without spin–orbit coupling, the gap in r²SCAN+rVV10 of a compound of Pb, Bi or Po can be far wider than the real one, as it is in PbTe and Bi₂Te₃.", "With spin–orbit coupling a gap in r²SCAN+rVV10 is usually too narrow, so it needn't be nearer the real one than the gap without."], "caution": "Some of these results are doubtful; see the notes after them.", "structure": {"cell": {"a": 7.55, "c": 20.871}, "sites": [["Bi", "6c", 0, 0, 0.1666], ["I", "18f", 0.0033, 0.3353, 0.9198]], "relaxed_in": "r²SCAN+rVV10", "starting_structure": "a measured one from the Crystallography Open Database"}, "values": {"net_doping_per_cm3": [1e+18, 1e+19, 1e+20, 1e+21], "seebeck_coefficient_microvolt_per_K": {"300 K": [-519, -323, -142, -28], "600 K": [-604, -406, -214, -54], "900 K": [-648, -450, -254, -73]}, "seebeck_coefficient_with_scattering_by_density_of_states_microvolt_per_K": {"300 K": [-466, -273, -108, -9], "600 K": [-559, -362, -174, -21], "900 K": [-605, -407, -213, -34]}, "seebeck_coefficient_by_axis_microvolt_per_K": {"a": {"300 K": [-522, -326, -144, -27], "600 K": [-606, -408, -215, -52], "900 K": [-648, -450, -254, -72]}, "c": {"300 K": [-497, -302, -131, -35], "600 K": [-595, -398, -209, -64], "900 K": [-647, -449, -256, -84]}}, "conductivity_over_relaxation_time_1e18_per_ohm_m_s": {"300 K": [0.032, 0.32, 3.0, 22], "600 K": [0.028, 0.28, 2.7, 21], "900 K": [0.025, 0.25, 2.5, 18]}, "conductivity_over_relaxation_time_by_axis_1e18_per_ohm_m_s": {"a": {"300 K": [0.041, 0.41, 3.9, 29], "600 K": [0.037, 0.37, 3.6, 27], "900 K": [0.033, 0.33, 3.2, 24]}, "c": {"300 K": [0.014, 0.14, 1.1, 8.1], "600 K": [0.011, 0.11, 1.0, 7.8], "900 K": [0.0094, 0.094, 0.91, 7.1]}}, "undoped_seebeck_coefficient_microvolt_per_K": {"900 K": -538}, "undoped_seebeck_coefficient_with_scattering_by_density_of_states_microvolt_per_K": {"900 K": -937}, "undoped_seebeck_coefficient_by_axis_microvolt_per_K": {"a": {"900 K": -577}, "c": {"900 K": -302}}, "undoped_conductivity_over_relaxation_time_1e18_per_ohm_m_s": {"900 K": 0.00017}, "undoped_conductivity_over_relaxation_time_by_axis_1e18_per_ohm_m_s": {"a": {"900 K": 0.00022}, "c": {"900 K": 7.3e-05}}, "undoped_carriers_of_each_sign_per_cm3": {"900 K": 5000000000000000.0}, "fermi_level_above_the_conduction_band_bottom_eV": {"300 K": [-0.09, -0.03, 0.05, 0.27], "600 K": [-0.24, -0.12, 0.01, 0.26], "900 K": [-0.41, -0.23, -0.04, 0.24]}, "conductivity_mass_in_electron_masses": {"300 K": [0.87, 0.88, 0.94, 1.3], "600 K": [0.99, 0.99, 1.0, 1.4], "900 K": [1.1, 1.1, 1.1, 1.5]}, "seebeck_mass_in_electron_masses": {"300 K": [1.2, 1.2, 1.2, 0.93], "600 K": [1.2, 1.2, 1.2, 0.91], "900 K": [1.1, 1.1, 1.1, 0.84]}, "highest_power_factor_over_relaxation_time_1e10_W_per_m_K2_s": {"300 K": 6.0, "600 K": 14, "900 K": 19}, "doping_at_that_power_factor_per_cm3": {"300 K": 9e+19, "600 K": 2e+20, "900 K": 3e+20}, "seebeck_coefficient_at_that_power_factor_microvolt_per_K": {"300 K": -150, "600 K": -160, "900 K": -172}, "gap_of_these_bands_eV": 1.79}, "ground_state": {"method": "r²SCAN+rVV10", "program": "dft", "energy_above_hull_meV_per_atom": 0, "magnetic_order": "none"}, "notes_on_the_results": {"notes": ["The bands are r²SCAN's, corrected by a fit to HSE06's own levels at 34 k-points. Near the edges the fit misses a point that is left out of it by about 3 meV, on average.", "The bands have a gap of 1.79 eV, against a gap of 1.51 eV in r²SCAN with spin–orbit coupling.", "Within 0.3 eV of their bottom, the conduction bands have minima at a point near k = (0, 0, 0.5) (2 valleys). Here k is in the reciprocal axes of the conventional cell. Valleys with a barrier of under 15 meV between them count as one.", "The undoped values hang on the gap, and the coefficient above all on the assumption that electrons and holes have the same relaxation time. At 900 K they hold only for a perfect crystal, since a real one's defects can outnumber so few carriers. At 900 K the coefficient can be tens of μV/K off, since the sums count no state over 18 kT from the Fermi level. At 300 and 600 K the gap is too wide for the sums to give them."]}, "run_times": {"this_property": ["r²SCAN single point, 2 runs (8 atoms): 5 s (3×3×3 k-mesh) and 10 s (5×5×5 k-mesh) on 4 vCPUs (AMD EPYC).", "r²SCAN single point with band energies, 3 runs (8 atoms, 3×3×3 k-mesh): from 9 s (bands at 25 k-points) to 12 s (bands at 52 k-points) on 4 vCPUs (AMD EPYC), summing to 32 s.", "r²SCAN+SOC single point with band energies, 5 runs (8 atoms, 3×3×3 k-mesh): from 9 s (bands at 11 k-points) to 44 s (bands at 98 k-points) on 16 vCPUs (AMD EPYC), summing to 88 s.", "r²SCAN+SOC single point with band energies (8 atoms, 3×3×3 k-mesh, bands at 4 k-points): 16 s on 4 vCPUs (AMD EPYC).", "Gaussian-process model of a hybrid's correction to the bands, 3 runs: 2 s each on 4 vCPUs (Intel Xeon), summing to 6 s.", "HSE06+SOC single point with band energies, 2 runs (8 atoms, 16 k-points, light settings): 94 s (bands at 12 k-points) and 1.9 min (bands at 18 k-points) on 32 vCPUs (AMD EPYC).", "BoltzTraP2, band interpolation and Boltzmann transport (8 atoms, 10 bands, 115 irreducible k-points): 6 s on 4 vCPUs (Intel Xeon).", "BoltzTraP2, band interpolation and search for valleys (8 atoms, 10 bands, 115 irreducible k-points): 2 s on 4 vCPUs (Intel Xeon).", "Together these used 2.3 vCPU-hours."]}}